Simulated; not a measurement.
{"formula": "NaLi3NiTeO6", "space_group": "C2", "property": "orbital make-up of the electronic states", "method": {"name": "r²SCAN+U (U = 2.4 eV on Ni), with Löwdin's projections of the states", "program": "our DFT code", "known_error": "In our tests on eleven compounds of Cr to Ni, VASP's U, which acts on other orbitals than our DFT code's, gave the d states 1 to 9 points more of the valence edge, in one made the lowest empty state another band's, and moved the d states' centre up by up to 0.4 eV and the anion's p down by up to 0.6 in the five where those were compared, while another choice of orbitals often changes a share by 10 to 60% of itself."}, "notes": ["Our DFT code projects the states on free atoms' orbitals, made orthogonal by Löwdin's method, and our own script averages over energy, so counts and shares are approximate.", "A shell's centre is the mean energy of the middle 80% of its filled states, over all its element's atoms, and its marks are the means around their 10% and 90% points. Its count includes its share of the bonds, so a formally empty shell has one too.", "What a shell has below the lowest energy that is counted, as in the 2s bands of N, O and F, is left out, so its count can be short.", "Energies are from the valence-band top, and states are counted down to −12 eV, or −17 for Te 5s. A shell may have gaps between its marks, so its centre is a mean and needn't be a level. Weight in a distant band can pull a mark far out, and the centre too.", "The U lowers the filled states of the shell that it acts on and raises the empty ones, so these figures depend on its size.", "The shares of the highest filled and the lowest empty state are means over any states that are degenerate with them. Those within 0.3 eV can differ, since a flatter band nearby can outweigh that state.", "These states are calculated without spin–orbit coupling, which would split Te 5p.", "The remaining notes are on the crystal's structure and ground state.", "In our tests on oxides of divalent Mn or Ni, the gap in r²SCAN with a U was mostly too narrow, by up to 1.8 eV.", "r²SCAN+U can choose the wrong magnetic order, or give one to a crystal that really has none."], "caution": "Some of these results are doubtful; see the notes after them.", "structure": {"cell": {"a": 5.292, "b": 9.154, "c": 5.177, "beta": 110.4}, "sites": [["Na", "2a", 0, 0, 0], ["Li", "2b", 0, 0.171, 0.5], ["Li", "2b", 0, 0.4958, 0.5], ["Li", "2b", 0, 0.8311, 0.5], ["Ni", "2a", 0, 0.6659, 0], ["Te", "2a", 0, 0.3325, 0], ["O", "4c", 0.2087, 0.4877, 0.2372], ["O", "4c", 0.2215, 0.3204, 0.7723], ["O", "4c", 0.2542, 0.6899, 0.764]], "relaxed_in": "r²SCAN+U (U = 2.4 eV on Ni)", "starting_structure": "a calculated one from the Open Quantum Materials Database"}, "values": {"filled_shells": {"Ni 3d": {"electrons_per_atom": 8.2, "centre_eV": -2.44, "lower_mark_eV": -4.8, "upper_mark_eV": -0.7}, "Te 5s": {"electrons_per_atom": 0.7, "centre_eV": -9.33, "lower_mark_eV": -9.5, "upper_mark_eV": -9.0}, "Te 5p": {"electrons_per_atom": 1.3, "centre_eV": -5.47, "lower_mark_eV": -5.8, "upper_mark_eV": -3.9}, "O 2p": {"electrons_per_atom": 5.2, "centre_eV": -2.55, "lower_mark_eV": -5.4, "upper_mark_eV": -0.8}}, "shares_within_0.3_eV_of_the_valence_band_top_percent": {"O 2p": 76, "Ni 3d": 21, "the rest": 2}, "shares_within_0.3_eV_of_the_conduction_band_bottom_percent": {"O 2p": 35, "Te 5s": 19, "Ni 3d": 1, "the rest": 44}, "shares_of_the_highest_filled_state_percent": {"O 2p": 77, "Ni 3d": 21, "the rest": 2}, "shares_of_the_lowest_empty_state_percent": {"O 2p": 31, "Te 5s": 17, "Ni 3d": 1, "the rest": 50}}, "ground_state": {"method": "r²SCAN+U", "program": "our DFT code", "energy_above_hull_meV_per_atom": 31, "magnetic_order": "antiferromagnetic"}, "notes_on_the_results": {"notes": ["The rest of the states lies in shells that aren't named, such as most elements' outer s, or in no orbital, as between the atoms. At the conduction-band bottom it is so large that the named shells are a poor description. Most metals' empty p shells aren't projected on, so their neighbours' counts and shares take in part of that weight."]}, "run_times": {"this_property": ["Our DFT code, r²SCAN+U single point with density of states (24 atoms, 75 k-points, 847-point k-mesh for the density of states, spin-polarised): 87 s on 16 vCPUs (AMD EPYC)."]}}